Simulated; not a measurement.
{"formula": "LiSr4Si4N8F", "space_group": "P4nc", "property": "surface energy and band edges", "of": {"face": "(1 0 1)", "terminations": ["half a plane of F, with Sr at 0.45 Å beneath it as cut", "SrF0.5 (out of SrF), with N at 0.13 Å beneath it as cut"]}, "method": {"name": "r²SCAN on a slab, with HSE06 for the band edges that are marked so", "program": "dft", "known_error": "We haven't tested such a face's values against measurement."}, "notes": ["The cut shares one plane's atoms unevenly between the two sides, and a face that ends in a whole plane can have very different values.", "The cut breaks 15.9 Sr–N (2.59 to 3.01 Å), 4.0 Si–N (1.71 to 1.72 Å), 4.0 Sr–F (2.55 Å) and 1.0 Li–F (2.05 Å) bonds per nm², for the two new faces together.", "The slab's two sides differ, so its energy and stress are their means, and any pair of numbers is in the order of the terminations.", "The slab is bare and stoichiometric. A learned potential (PET-OMat) chose its cut and starting positions, from which r²SCAN relaxed it, with its middle held. A reconstruction may have been missed.", "The remaining notes are on the crystal's structure and ground state.", "The gap in r²SCAN is typically 20 to 30% too narrow, by our tests."], "caution": "Some of these results are doubtful; see the notes after them.", "structure": {"cell": {"a": 9.319, "c": 5.5}, "sites": [["Li", "2a", 0, 0, -0.0009], ["Sr", "8c", 0.0561, 0.2667, 0.4102], ["Si", "8c", 0.1196, 0.7702, 0.9077], ["N", "8c", 0.0644, 0.2085, 0.9142], ["N", "8c", 0.1729, 0.675, 0.6568], ["F", "2a", 0, 0, 0.371]], "relaxed_in": "r²SCAN", "starting_structure": "a calculated one from the Materials Cloud three-dimensional crystals database, as copied in the data set Massive Atomic Diversity", "slab": {"atoms": 180, "thickness_A": 23.7, "surface_cell": {"a": 9.32, "b": 10.82, "gamma": 90.0}}}, "values": {"mean_surface_energy_J_per_m2": 1.54, "ionisation_energy_eV": null, "electron_affinity_eV": null, "mean_tensile_surface_stress_averaged_over_directions_N_per_m": 0.7, "outer_atoms_move_out_from_slab_middle_A": [{"F": 0.05}, {"Sr": 0.05, "F": 0.06}]}, "ground_state": {"method": "r²SCAN", "program": "dft", "energy_above_hull_meV_per_atom": 0, "magnetic_order": "none"}, "notes_on_the_results": {"notes": ["Once relaxed, the slab seems to have an electric field inside, which tilts its levels from one face to the other. So its levels are unreliable, and aren't given as values.", "Another cut of this face, which the learned potential puts about as low or lower, wasn't calculated to the end or failed a check."]}, "run_times": {"this_property": ["The learned potential PET-OMat, first guess at the structure, which DFT may not use (36 atoms): 11 s on 4 vCPUs (AMD EPYC).", "The learned potential PET-OMat, screening and relaxations of candidate slabs, 4 runs: from 1.8 min (at most 128 atoms, 1 face) to 12 min (at most 200 atoms, 6 faces) on 16 vCPUs, summing to 24 min.", "r²SCAN single point, 20 runs: from 21 s (72 atoms, 8 k-points, cell with vacuum) to 10 min (180 atoms, 30 k-points, cell with vacuum) on 16 vCPUs (AMD EPYC), summing to 46 min.", "r²SCAN single point, 5 runs: from 22 s (72 atoms, 3 k-points, cell with vacuum) to 45 s (36 atoms, 36 k-points) on 4 vCPUs, summing to 2.4 min.", "r²SCAN relaxation in a fixed cell, 8 runs (cell with vacuum): from 30 s (72 atoms, 6 k-points, 7 steps) to 2.8 min (180 atoms, 4 k-points, 8 steps) on 16 vCPUs (AMD EPYC), summing to 9.2 min.", "r²SCAN single point with band energies, 4 runs (cell with vacuum): from 1.7 min (108 atoms, 8 k-points, bands at 18 k-points) to 7.3 min (180 atoms, 6 k-points, bands at 14 k-points) on 16 vCPUs (AMD EPYC), summing to 13 min.", "r²SCAN single point with band energies, 2 runs (36 atoms, bands at 1 k-point): 19 s (16 k-points) and 28 s (36 k-points) on 4 vCPUs (Intel Xeon).", "HSE06 single point, 5 runs: from 40 s (36 atoms, 36 k-points) to 3.0 min (108 atoms, 4 k-points, cell with vacuum) on 16 vCPUs (AMD EPYC), summing to 7.6 min.", "Together these used 27 vCPU-hours.", "These runs were for 7 cuts of its faces together."]}}